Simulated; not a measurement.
{"material": "amorphous Ti₄₂Te₅₈ oxide", "family": "optical oxide films and glasses", "design": {"base": "Te", "second": "Ti", "second_percent": 42, "third": null, "third_percent": 0, "fourth": null, "fourth_percent": 0}, "nominal_atomic_percent": {"O": 66.67, "Te": 19.33, "Ti": 14.0}, "method": "The learned potential PET-MAD-S 1.6 cooled 6 melts of about 100 atoms (starting temperature 2900 to 3200 K) at 64 to 71 K/ps, with its pressure corrected to DFT's, to 45% of their starting temperature, and then to 300 K in a few ps. r²SCAN+rVV10 then relaxed each glass's atoms and volume at 0 K. Springs kept the hot anions from pairing. So fast a quench leaves more disorder than a real glass has, and the composition may really crystallise or unmix. VASP then calculated the cells in r²SCAN+rVV10 at one k-point, without spin. A learned potential proposes how the ions follow a strain or a field, and directions in which it slides are pinned. That can leave one cell's modulus a fifth too high. The moduli are Voigt's averages, an upper bound. Neighbours are counted within 1.32 times the cation's usual distance to its three nearest anions, and their means are over the cations. The mean bond length averages each kind of bond's median. The formation energy is from the elements' crystals and molecules, with no correction. The electrons' responses are plain r²SCAN's. The spectrum is of independent electrons on a finer mesh, with the empty bands raised by HSE06's shift. Tauc's line is fitted where α is 30,000 to 200,000 per cm, and no gap is given where it ends well below the cells' lowest transitions. The index is at 633 nm, from ε∞ in a finite field, with that spectrum's dispersion.", "check_against_measurements": {"summary": "Against measurements on dense films and bulk glasses of oxides and oxynitrides, this method's mean error, and its root-mean-square error in a change, were: density 1% low and 5% (45 cases); Young's modulus 18% low and 21% (29 cases); index 1% high and 3% (34 cases); dielectric constant κ 3% low and 37% (76 cases); Tauc gap 13% low and 23% (31 cases, and 1 with no value). Over amorphous materials of all sorts, they were 1% high and 2% for 50 bond lengths, and 1% high and 13% for 53 coordination numbers. No formation energy or thermal conductivity was compared.", "properties": {"density": {"bar": "met", "least_change_taken_as_resolved": "12%"}, "Young's modulus": {"bar": "missed, with an error in a change of 21% (23% among films), against a bar of 11% and 64% for predicting no change", "least_change_taken_as_resolved": "26%"}, "refractive index": {"bar": "missed, with an error in a change of 4.1% among films, against a bar of 3.5% and 19% for predicting no change", "least_change_taken_as_resolved": "7%"}, "dielectric constant κ": {"bar": "missed, with an error in a change of 37% (45% among films), against a bar of 15% and 90% for predicting no change", "least_change_taken_as_resolved": "57%"}, "Tauc gap": {"bar": "missed, with an error in a change of 23%, against a bar of 9% and 39% for predicting no change", "least_change_taken_as_resolved": "26%"}, "mean bond length": {"bar": "missed, with an error in a change of 2.7% among films, against a bar of 2% and 22% for predicting no change", "least_change_taken_as_resolved": "4%"}, "mean coordination number": {"bar": "missed, with an error in a change of 13% (15% among films), against a bar of 10% and 69% for predicting no change", "least_change_taken_as_resolved": "17%"}}}, "density_g_per_cm3": {"mean": 4.902, "standard_error": 0.021, "cells": 6}, "youngs_modulus_gpa": {"mean": 60.526, "standard_error": 2.197, "cells": 6}, "refractive_index": {"mean": 2.255, "standard_error": 0.016, "cells": 4}, "static_dielectric_constant": {"mean": 23.079, "standard_error": 0.963, "cells": 4}, "tauc_gap_ev": {"mean": 3.572, "standard_error": 0.079, "cells": 4}, "mean_coordination": {"mean": 4.53, "standard_error": 0.03, "cells": 6}, "mean_bond_length_angstrom": {"mean": 1.941, "standard_error": 0.002, "cells": 6}, "formation_energy_ev_per_atom": {"mean": -2.014, "standard_error": 0.008, "cells": 6}, "neighbours": {"O": {"Te": {"number": 1.085, "median_distance_angstrom": 1.933}, "Ti": {"number": 1.18, "median_distance_angstrom": 1.948}}, "Te": {"O": {"number": 3.741, "median_distance_angstrom": 1.933}}, "Ti": {"O": {"number": 5.619, "median_distance_angstrom": 1.948}}}, "spectrum": {"note": "Near and below the gap it includes the defect states that so fast a quench leaves.", "photon_energy_ev": [2.6, 3.1, 3.6, 4.1, 4.6, 5.1, 5.6, 6.1, 6.6], "epsilon_2": [0.0, 0.0, 0.015, 0.836, 2.478, 4.479, 5.584, 5.767, 5.827]}, "notes_on_the_results": {"remarks": ["HSE06's highest filled and lowest empty levels at Γ, which may be a defect's, lie 3.88, 3.63, 3.81, 3.53 eV apart in the cells. It puts the six levels on each side of the gap 1.01 eV further apart, on average, than r²SCAN does.", "Tauc's line is fitted to the cells' mean r²SCAN spectrum of independent electrons, raised by that much, where α is 30,000 to 200,000 cm⁻¹. α first reaches 10,000 cm⁻¹ at 3.80 eV and 100,000 cm⁻¹ at 4.30 eV.", "The cells' own indices are 2.244, 2.275, 2.215, 2.284, and those cells' mean density is 4.883 g/cm³."]}, "run_times": ["melt and quench on the learned potential PET-MAD-S 1.6, 6 runs (99 to 102 atoms): 5,686 to 9,492 s each on 4 vCPUs (AMD EPYC, Intel Xeon).", "r²SCAN+rVV10 relaxation in VASP, 6 runs (99 to 102 atoms): 462 to 3,851 s each on 16 vCPUs (AMD EPYC, Intel Xeon).", "r²SCAN response to a field in VASP, 4 runs (99 to 102 atoms): 1,047 to 1,799 s each on 16 vCPUs (Intel Xeon).", "r²SCAN+rVV10 force constants in VASP, 4 runs (99 to 102 atoms): 490 to 697 s each on 16 vCPUs (Intel Xeon).", "r²SCAN+rVV10 elastic constants in VASP, 6 runs (99 to 102 atoms): 785 to 1,733 s each on 16 vCPUs (Intel Xeon).", "HSE06 levels in VASP, 4 runs (99 to 102 atoms): 238 to 329 s each on 16 vCPUs (AMD EPYC, Intel Xeon).", "r²SCAN optical spectrum in VASP, 4 runs (99 to 102 atoms): 527 to 937 s each on 16 vCPUs (AMD EPYC, Intel Xeon)."]}